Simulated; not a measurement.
{"film": "CoSi", "face": "CoSi(100)", "precursor": "Co(acac)2", "co_reactants": ["SiH3N(CH3)2"], "abbreviations": {"Hacac": "acetylacetone (enol), C5H8O2", "acac": "acetylacetonate, C5H7O2"}, "about": "A calculated cycle of thermal atomic layer deposition (ALD), in growth on one face of the film itself, so it says nothing of nucleation on another material. Its values are calculated, and use a measurement only where they say so. The precursor and the process may never have been tried, and volatility wasn't calculated. * marks an adsorbed species, (g) a gas and (s) a solid. Formulas show which atoms are joined, and no multiple bonds.", "caveat": "In rev-vdW-DF2's tests of this slab with Cl, CO and an adatom, a finer k-mesh than the energies' moved an energy of adsorption by up to 0.008 eV (0.5%), a wider cell (where the site was the same) by 0.005 eV (0.3%), and more held layers by 0.01 eV (0.7%), where the percentages are of those energies' mean size. The clean slab has no moment in rev-vdW-DF2, but r²SCAN+rVV10 has a magnetic state that is 20 meV an atom lower, which isn't used.", "series": ["Thermal ALD on CoSi(100) with SiH3N(CH3)2, in which the metal's precursor changes", "Thermal ALD on CoSi(100) from Co(acac)2, in which the co-reactant changes", "Thermal ALD from Co(acac)2 and SiH3N(CH3)2, in which the film or its face changes"], "conditions": "Co(acac)2 at 10 Pa for 2 s, then SiH3N(CH3)2 at 100 Pa for 10 s, each followed by 5 s in vacuum.", "method": {"slab": "The slab was cut from the crystal at rev-vdW-DF2's lattice (a = 4.419 Å), and is 7.5 Å thick, with its lowest 50% of atoms held and Co and Si outermost. In rev-vdW-DF2 it had the lowest surface energy, by only 1 to 3%, of 29 endings of 6 low-index faces that aren't polar, each in its smallest cell, at chemical potentials midway between those of the film's equilibria with its two neighbouring solids.", "dft": "Plane-wave PAW DFT in our DFT code. Each adsorbed fragment and each step was calculated alone on a slab about 11 to 14 Å wide. Learned potentials proposed poses and paths, and rev-vdW-DF2 gave the structures and the adsorbates' harmonic vibrations. r²SCAN+rVV10, optB88-vdW and RPBE are single points on those. optB88-vdW is close kin to rev-vdW-DF2, so their agreement shows little. RPBE has no dispersion, and can leave a molecule unbound on those structures, which acts as a false barrier to its landing, so its kinetics means little for bulky precursors. r²SCAN+rVV10 would make this slab a magnet, so for states with a moment it ran without spin, and rev-vdW-DF2's change with spin was added. ", "network": "The steps were listed by rule: the loss of each ligand, the scissions of small fragments, chosen transfers of H and of ligands, and the ways to volatile products. A step outside that list may be faster. A metal complex or silane that any of our cycles doses is taken only in the pose in which it lands, even where a step makes it on the face. Some have a form that is lower by 0.2 to about 2 eV, so such a step can be far too slow. A larger ligand breaks down only by the one or two routes that a rough search with the learned potential PET-MAD found easiest, and takes H in one order. That choice matters: for one Ru precursor, adding other cycles' carbon fragments cut the growth 7 to 600 times, and the precursor's own deposition thousands of times.", "rates": "Harmonic transition-state theory, on the adsorbates' own modes less a saddle's lowest, with those under 50 cm⁻¹ raised to that, and ideal gases with their full entropy. There's no tunnelling, and equivalent paths count once. Diffusion and a molecule's landing in its adsorbed state are assumed to have no barrier. An atom joins or leaves a solid, with no barrier, as a bare adatom. On a flat face a lone one usually lies well above the solid, so the last ligand may leave more easily at a real step or island. A metal atom can also do so with one of the face's O, as at a kink, and in a further run with one halogen. Either can give etching, which may or may not be real. Where DFT's layers of a compound film's own elements, or of Al or Zn, gather into islands, atoms also pass straight between those and the solids, which can speed etching as well as growth, though a step's values are a lone adatom's. Other atoms first have to leave theirs.", "simulation": "Our own mean-field rate equations, with 15 sites a nm² and nothing fitted to measurements, ran from the clean face for up to 100 cycles. Residues can go on building up for thousands, so even a growth that isn't marked as still changing may later fall, or stop. By-products never return, one with a metal, Si or B but no C or H leaves no faster than its vapour pressure in that functional allows (where it isn't also a reactant, and the calculated solids and 100 Pa of O2 can make it up; RPBE's is often many powers of ten above the others', and can give false etching), and the face keeps its structure. In a cycle, residues stay on top and block the face, and a solid that their chemical potentials favour is only noted. The precursor was also run by itself, on the steps that all its cycles on this face share, and once more with its metal's carbides, nitrides, oxides and phosphides free to grow and one atomic layer of the film within reach. Any carbon of its own can also become graphite, with no barrier, in a third such run, and in no other. In those three its own O, and its N except on a nitride, are crowded as its other fragments are. No other solid has a surface of its own, so the model can miss the growth of an oxide that ends a real window. The cycles ended sooner only where they repeated exactly, or were very slow to integrate. Any others are marked as still changing if their deposit varied by over 5% plus 0.005 atoms a nm² in the last 30, unless they swing. A swing's mean can depend on the time steps. The metal and each calculated compound of the film's two elements can grow, with no barrier to nucleation or to mixing, though a bare metal atom reaches a compound only through its pure solid, and one atomic layer of the earlier film can react in each cycle, or in the whole of a reactant's run by itself. Many windows rest on that depth. Si or B that nothing takes up stays adsorbed, so its dose limits itself by assumption. Bare foreign adatoms that are under 1e-20 a site name no solid, unless the face also holds islands of them, or bare carbon chains.", "crowding": "A fragment's binding weakens as in DFT's layers of it, or of one with the same two or more atoms other than H, and steeply beyond the densest, which a small cell can make too sharp for a large ligand. Any other, and NH3, is raised by the layer's spreading pressure times its van der Waals footprint, and if it's volatile by at most its binding. Any attraction in DFT's layers is left out, unless single atoms gather into islands. A gas with a calculated vapour pressure counts as volatile above 1e-4 Pa, a sharp switch that can itself start or stop the growth. Only this cycle's own layers lend their curves, so another cycle on this face may crowd the same fragment differently. A molecule that may lie on top of the layer takes almost no room, so one that evaporates slowly can pile up past a layer. A metal complex's saddle is raised as its reactants are, and any other by the mean of its two sides. There are no hydrogen bonds between unlike species, so NH3 and H2O are hindered too much. In 5678 of our rev-vdW-DF2 calculations of a fragment or a saddle in a layer of another, made after this rule was chosen, the mean rise was 0.52 eV, and 0.80 eV by this rule, whose mean error was 0.50 eV (77% of the rises' mean size). 40% of those layers were of O, CO, Cl or F, and 75% on pure metals. A full layer can jam, since a step's products need their whole size in it, which can give a false lack of growth. Growth can be very sensitive to those sizes: making one residue 7% smaller cut one cycle's a hundredfold, and giving fragments that differ only in H their own sizes, in place of one, moved some onsets by over 200 K, in several functionals alike. The model also assumes that H crowds only H, that bare metal atoms crowd only each other, that a co-reactant's own O, N, halogen, Si, B, Al or Zn species crowd only each other (but for O beside a halide or oxide precursor), and that all the rest crowd each other. In DFT's layers those groups do crowd each other. The assumption stands in for a real layer's defects and for reactions on top of it, so the groups' amounts can add up to more than a real face holds. One further run has a single group. Where a layer was calculated in two cells, and its lone fragment binds more strongly in the wider one than in the narrower, that gain is left out, as is any smaller repulsion."}, "checks_against_measurements": ["This model missed our pass mark against published processes (70% of each outcome right, and temperatures within 50 K, better than guessing their median and 75% in order). So did an earlier version, whose cases guided its changes. It ran at its own doses, on flat faces, and is fitted to no case, but wasn't built blind to any. Growth counted, self-limited or not, at any temperature that the paper tried, unless one foreign solid stayed favoured. The figures are rev-vdW-DF2's. Its new cases are too few for a pass. Of 6 processes that grew the metal, it grew it in 3, but all of those are just old cases with one more dose. In 6 that grew an oxide or a nitride, it grew no metal, but nothing else either. For 7 precursors, its temperatures of decomposition were a mean 219 K from the published ones (42% of the absolute temperature; +162 K with its sign), or 120 K (23%; +40 K) if their carbon can become graphite, against 85 K for guessing their median. Many of the published ones are only upper bounds, and one is disputed. On the old cases, which are no test of the changes, it grew the metal in 19 of the 24 that did (RPBE in 4, and rev-vdW-DF2 in 2 if every adsorbate crowds every other), and wrongly in 3 of the 11 that didn't. It was off by 78 K (16%; +58 K) in 18 lowest reported temperatures of growth, against 47 K for guessing, and by 267 K (50%; +255 K) in 8 of decomposition, or 126 K (24%; +37 K) with graphite, against 86 K. Temperatures outside 50 to 650 °C count as those ends, and without graphite 9 of the 15 precursors didn't decompose below 650 °C. Most of the processes that grew the metal burn the ligands of Ru, Rh or Ir, and none confirms the model's growth from a chloride, or of a silicide or an aluminide.", "Against the tabulated enthalpies of 26 whole reactions of 12 precursors (halides, carbonyls and RuO₄), for each molecule of precursor, the mean absolute error was 1.57 eV (47% of the mean size) in rev-vdW-DF2, 1.59 (47%) in r²SCAN+rVV10, 1.94 (57%) in optB88-vdW and 1.76 (52%) in RPBE. Every one was too far uphill in every method, so the methods' spread doesn't show this error. VASP repeated three of them in all but RPBE, and was a further 0.05 to 0.36 eV uphill (2% to 13% of the error). In rev-vdW-DF2, 93 differences between them of over 0.3 eV (5.1 on average) were 15% off, and 95% had the right sign. So rev-vdW-DF2 missed our pass mark (0.5 eV and 15%). For 3 that burn two precursors' ligands, the mean absolute error was 5.53 eV (8.9% of the mean size) in rev-vdW-DF2, 4.46 (7.1%) in r²SCAN+rVV10, 5.67 (9.1%) in optB88-vdW and 4.88 (7.8%) in RPBE. So rev-vdW-DF2 missed our pass mark (the same).", "Against 15 barriers of small molecules on Ru, Rh, Ir and NiAl, derived from measurements (three are those of functionals that match molecular beams, one of them RPBE), the mean absolute error was 0.41 eV (46% of the mean size) in rev-vdW-DF2, 0.50 (55%) in r²SCAN+rVV10, 0.35 (39%) in optB88-vdW and 0.16 (18%) in RPBE. On average rev-vdW-DF2 put the 7 from the gas 0.56 eV (77%) too low, the 5 splittings on the surface 0.29 eV (31%) too low and the 3 recombinations 0.28 eV (22%) too high. In rev-vdW-DF2, 29 differences between them of over 0.2 eV (0.87 on average) were 58% off, and 86% had the right sign. So rev-vdW-DF2 missed our pass mark (0.2 eV and 25%, with differences under 50% off and 85% right in sign). RPBE met it. Trends between faces are barely tested. No measured case had a halogen, a precursor or a large ligand, or was on Mo or a silicide.", "Against 9 binding energies of H, O and small molecules on Ru, Rh and Ir, derived from measurements, the mean absolute error was 0.33 eV (29% of the mean size) in rev-vdW-DF2, 0.49 (43%) in r²SCAN+rVV10, 0.33 (29%) in optB88-vdW and 0.29 (25%) in RPBE. In rev-vdW-DF2, all of them were too strong. RPBE's error is mostly that of NH₃ and two alkanes, which it binds too weakly or not at all. In rev-vdW-DF2, 7 differences between them of over 0.2 eV (0.61 on average) were 25% off, and 100% had the right sign. So rev-vdW-DF2 missed our pass mark (0.2 eV and 25%, with differences under 50% off and 85% right in sign). Trends between faces are barely tested. No measured case had a halogen, a precursor or a large ligand, or was on Mo or a compound."], "this_network": {"fragments": 93, "steps": {"with a saddle": 143, "with no saddle on their lowest proposed path": 1, "with an estimated top": 1}, "layers": 21}, "how_steps_are_given": "Each functional's list is the reaction energy and the barrier (electronic, in eV), and log10 of the rate constant per second at 200, 300 and 400 °C. All are for the bare face, and count from reactants that lie apart, so crowding changes them. A rate is the constant times each reactant's coverage, and a landing's is for one site at its dose's pressure. The bonds and the prefactor are rev-vdW-DF2's, and the prefactor goes with the electronic barrier at 300 °C. The lists of fastest steps rank only scissions, chosen transfers and desorption, and not additions or most other reverse steps, which may be faster.", "cycle": {"simulation": "rev-vdW-DF2's at 400 °C", "outcome": "self-limited growth, off the film's composition, with solid C favoured", "its last cycle's balance for each Co atom, to two figures, without traces but with side reactions, which an endless supply of gas can make huge": "Co(acac)2(g) + 2 SiH3N(CH3)2(g) → CoSi2(s) + 0.12 CH3NCH2(g) + 3.9 C2H2(g) + 1.9 HCN(g) + 4 CO(g) + 11 H2(g)", "route": "One closed route along that cycle's net flows, for one unit of CoSi2. Others run beside it, so its net reaction needn't be the balance.", "net": {"reaction": "Co(acac)2(g) + 2 SiH3N(CH3)2(g) → CoSi2(s) + 4 C2H2(g) + 2 HCN(g) + 4 CO(g) + 11 H2(g)", "electronic energy, and free energy at 200, 300 and 400 °C with each gas at 1 bar, in eV": {"rev-vdW-DF2": [19.02, 4.58, 2.11, -0.38], "r²SCAN+rVV10": [21.38, 6.95, 4.47, 1.98], "optB88-vdW": [18.86, 4.42, 1.95, -0.55], "RPBE": [16.85, 2.41, -0.06, -2.55]}, "agreement": "The functionals disagree on the sign at 300 °C, where they differ by up to 4.53 eV, or 211% of its mean size.", "by_other_methods": {"about": "Enthalpy at 298 K, partly from measurement. The gases and the solid's free atoms are in each method, in Gaussians, with rev-vdW-DF2's vibrations. The atoms condense by their elements' measured enthalpies of sublimation (CRC Handbook, 2000), and a compound forms from its elements in rev-vdW-DF2. It has no spin–orbit coupling, whose lowering of a heavy atom would put deposition further downhill. No rate or simulation uses it. Against the tabulated enthalpies of 12 reductions of gaseous halides and oxides by H₂, the mean absolute error was 0.46 eV (20% of the mean size) in ωB97M-V, 0.55 (23%) in ωB97M(2) and 0.35 (15%) in CCSD(T). So ωB97M-V missed our pass mark (0.5 eV and 15%). On the 26 reactions by which the slabs' methods were checked, the mean absolute error was 0.72 eV (21% of the mean size) in ωB97M-V, 0.85 (25%) in ωB97M(2) and 0.32 (9.4%) in CCSD(T). On the 3 that burn ligands, the mean absolute error was 1.68 eV (2.7% of the mean size) in ωB97M-V, 1.68 (2.7%) in ωB97M(2) and 0.32 (2.1%) in CCSD(T) (on the 1 that gave a value). No scored case had Rh or Ir. The double hybrid ωB97M(2) can break down on Ni and Co complexes: it gives 4.0 eV for Ni(CO)4 → Ni + 4 CO, over twice CCSD(T)'s 1.9. No scored case had Co.", "enthalpy_at_25_°C_eV": {"ωB97M-V": 15.77, "ωB97M(2)": 15.39}}}, "doses": [{"dose": "Co(acac)2", "sum": "Co(acac)2(g) + 2 Si* → CoSi2(s) + 4 C2H2(g) + 2 CO(g) + 3 H2(g) + 2 O*", "steps": [{"step": "Co(acac)2(g) → Co(acac)2*", "rev-vdW-DF2": [-2.9, 0.0, 3.7, 3.7, 3.6], "r²SCAN+rVV10": [-2.81, 0.0, 3.7, 3.7, 3.6], "optB88-vdW": [-3.03, 0.0, 3.7, 3.7, 3.6], "RPBE": [-0.23, 0.0, -1.0, -1.3, -1.4]}, {"step": "Co(acac)2* → Co(acac)* + acac*", "note": "Its top is the highest of several saddles.", "rev-vdW-DF2": [-0.65, 6.2, 7.6, 8.6], "r²SCAN+rVV10": [-0.54, 4.1, 5.8, 7.1], "optB88-vdW": [-0.44, 0.79, 6.0, 7.4, 8.4], "RPBE": [-0.45, 0.57, 8.4, 9.4, 10.1], "bonds_at_the_saddle": "Co–O 1.94 Å", "log10_prefactor": 14.4}, {"step": "Co(acac)* → Co(CH3C(O)CHC(CH2)O)* + H*", "rev-vdW-DF2": [0.19, 0.84, 4.6, 6.0, 7.0], "r²SCAN+rVV10": [0.05, 5.4, 6.7, 7.5], "optB88-vdW": [0.21, 0.94, 3.5, 5.1, 6.2], "RPBE": [0.17, 0.91, 3.9, 5.4, 6.5], "bonds_at_the_saddle": "C–H 1.56 Å", "log10_prefactor": 13.4}, {"step": "Co(CH3C(O)CHC(CH2)O)* → Co* + CH3C(O)CHC(CH2)O*", "note": "Its top is the highest of several saddles.", "rev-vdW-DF2": [0.41, 1.26, 0.2, 2.5, 4.1], "r²SCAN+rVV10": [0.66, -1.8, 0.9, 2.8], "optB88-vdW": [0.38, 1.21, 0.7, 2.9, 4.5], "RPBE": [0.42, 1.16, 1.2, 3.4, 4.9], "bonds_at_the_saddle": "Co–O 2.04 Å", "log10_prefactor": 13.6}, {"step": "acac* → CH3C(O)CHC(CH2)O* + H*", "rev-vdW-DF2": [0.12, 0.68, 6.4, 7.5, 8.3], "r²SCAN+rVV10": [0.13, 0.69, 6.2, 7.4, 8.2], "optB88-vdW": [0.09, 0.71, 6.0, 7.2, 8.0], "RPBE": [0.13, 0.69, 6.3, 7.4, 8.2], "bonds_at_the_saddle": "C–H 1.59 Å", "log10_prefactor": 13.5}, {"step": "CH3C(O)CHC(CH2)O* → CH3CCHC(CH2)O* + O*", "times": "2", "rev-vdW-DF2": [0.04, 1.34, -0.7, 1.7, 3.4], "r²SCAN+rVV10": [0.09, 1.43, -1.6, 0.9, 2.7], "optB88-vdW": [0.05, 1.38, -1.1, 1.3, 3.1], "RPBE": [0.27, 1.45, -1.9, 0.7, 2.5], "bonds_at_the_saddle": "C–O 1.98 Å", "log10_prefactor": 13.5}, {"step": "CH3CCHC(CH2)O* → CH3CCHCCH2* + O*", "times": "2", "rev-vdW-DF2": [-0.41, 0.87, 3.6, 5.2, 6.3], "r²SCAN+rVV10": [-0.64, 0.83, 4.1, 5.6, 6.6], "optB88-vdW": [-0.36, 0.91, 3.2, 4.9, 6.0], "RPBE": [-0.29, 1.15, 0.6, 2.7, 4.2], "bonds_at_the_saddle": "C–O 1.98 Å", "log10_prefactor": 12.9}, {"step": "CH3CCHCCH2* → CH3CCHCCH* + H*", "times": "2", "rev-vdW-DF2": [-0.08, 0.29, 10.8, 11.2, 11.5], "r²SCAN+rVV10": [-0.09, 0.31, 10.7, 11.1, 11.4], "optB88-vdW": [-0.06, 0.34, 10.4, 10.9, 11.2], "RPBE": [-0.07, 0.31, 10.7, 11.1, 11.4], "bonds_at_the_saddle": "C–H 1.61 Å", "log10_prefactor": 13.8}, {"step": "CH3CCHCCH* → CH2CCHCCH* + H*", "times": "2", "rev-vdW-DF2": [0.55, 0.9, 4.4, 5.9, 6.9], "r²SCAN+rVV10": [0.58, 0.93, 4.1, 5.6, 6.7], "optB88-vdW": [0.54, 0.93, 4.1, 5.7, 6.8], "RPBE": [0.65, 1.03, 3.1, 4.8, 6.0], "bonds_at_the_saddle": "C–H 1.84 Å", "log10_prefactor": 13.8}, {"step": "CH2CCHCCH* → CH2CCHC* + CH*", "times": "2", "rev-vdW-DF2": [0.71, 1.63, -3.7, -0.7, 1.4], "r²SCAN+rVV10": [0.66, 1.76, -5.0, -1.9, 0.4], "optB88-vdW": [0.7, 1.63, -3.7, -0.7, 1.4], "RPBE": [0.8, 1.75, -5.0, -1.8, 0.4], "bonds_at_the_saddle": "C–C 2.13 Å", "log10_prefactor": 13.6}, {"step": "CH2CCHC* → CH2CCC* + H*", "times": "2", "rev-vdW-DF2": [0.64, 1.16, 2.1, 4.0, 5.4], "r²SCAN+rVV10": [0.57, 1.14, 2.4, 4.3, 5.6], "optB88-vdW": [0.7, 1.24, 1.3, 3.4, 4.9], "RPBE": [0.78, 1.36, 0.0, 2.3, 4.0], "bonds_at_the_saddle": "C–H 1.81 Å", "log10_prefactor": 14.3}, {"step": "CH2CCC* → CH2C* + C2*", "times": "2", "rev-vdW-DF2": [0.65, 1.21, 0.8, 3.0, 4.5], "r²SCAN+rVV10": [0.55, 1.18, 1.1, 3.2, 4.7], "optB88-vdW": [0.63, 1.23, 0.6, 2.8, 4.4], "RPBE": [0.63, 1.29, 0.0, 2.3, 3.9], "bonds_at_the_saddle": "C–C 2.05 Å", "log10_prefactor": 13.6}, {"step": "CH2C* → CHC* + H*", "times": "2", "rev-vdW-DF2": [0.65, 0.84, 5.5, 6.8, 7.7], "r²SCAN+rVV10": [0.64, 0.85, 5.3, 6.6, 7.6], "optB88-vdW": [0.62, 0.92, 4.5, 6.0, 7.1], "RPBE": [0.52, 1.0, 3.7, 5.4, 6.5], "bonds_at_the_saddle": "C–H 1.78 Å", "log10_prefactor": 14.1}, {"step": "CH* + O* → HCO*", "times": "2", "rev-vdW-DF2": [0.41, 1.23, 0.2, 2.5, 4.1], "r²SCAN+rVV10": [0.56, 1.32, -0.8, 1.6, 3.3], "optB88-vdW": [0.47, 1.32, -0.8, 1.6, 3.3], "RPBE": [0.11, 1.05, 2.1, 4.0, 5.4], "bonds_at_the_saddle": "C–O 1.89 Å", "log10_prefactor": 13.3}, {"step": "HCO* → CO* + H*", "times": "2", "rev-vdW-DF2": [-0.78, 0.49, 8.7, 9.6, 10.2], "r²SCAN+rVV10": [-0.82, 0.61, 7.5, 8.6, 9.4], "optB88-vdW": [0.47, 9.0, 9.8, 10.4], "RPBE": [-0.9, 0.36, 10.1, 10.7, 11.2], "bonds_at_the_saddle": "C–H 1.13 Å", "log10_prefactor": 13.9}, {"step": "C2* + H* → CHC*", "times": "2", "rev-vdW-DF2": [-0.45, 0.38, 9.4, 10.1, 10.6], "r²SCAN+rVV10": [-0.34, 0.38, 9.4, 10.1, 10.6], "optB88-vdW": [-0.58, 0.42, 9.0, 9.8, 10.3], "RPBE": [-0.64, 0.43, 8.8, 9.6, 10.2], "bonds_at_the_saddle": "C–H 1.66 Å", "log10_prefactor": 13.4}, {"step": "CHC* + H* → C2H2*", "times": "4", "rev-vdW-DF2": [-0.6, 0.18, 10.6, 10.9, 11.1], "r²SCAN+rVV10": [-0.57, 0.17, 10.8, 11.1, 11.3], "optB88-vdW": [-0.53, 0.3, 9.3, 9.9, 10.3], "RPBE": [-0.45, 0.52, 7.1, 8.0, 8.7], "bonds_at_the_saddle": "C–H 1.78 Å", "log10_prefactor": 12.5}, {"step": "C2H2* → C2H2(g)", "times": "4", "rev-vdW-DF2": [2.07, 2.07, -4.1, -0.4, 2.2], "r²SCAN+rVV10": [2.26, 2.26, -6.2, -2.1, 0.7], "optB88-vdW": [1.93, 1.93, -2.7, 0.8, 3.2], "RPBE": [1.34, 1.34, 3.7, 6.0, 7.7], "log10_prefactor": 17.8}, {"step": "CO* → CO(g)", "times": "2", "rev-vdW-DF2": [2.08, 2.08, -5.6, -1.9, 0.6], "r²SCAN+rVV10": [2.26, 2.26, -7.5, -3.5, -0.7], "optB88-vdW": [2.04, 2.04, -5.2, -1.6, 0.9], "RPBE": [1.72, 1.72, -1.7, 1.3, 3.4], "log10_prefactor": 16.4}, {"step": "2 H* → H2*", "times": "3", "rev-vdW-DF2": [-0.21, 0.22, 11.6, 12.0, 12.3], "r²SCAN+rVV10": [-0.26, 0.16, 12.2, 12.5, 12.7], "optB88-vdW": [-0.2, 0.26, 11.1, 11.6, 11.9], "RPBE": [-0.21, 0.26, 11.1, 11.6, 11.9], "bonds_at_the_saddle": "H–H 1.97 Å", "log10_prefactor": 13.9}, {"step": "H2* → H2(g)", "times": "3", "rev-vdW-DF2": [0.66, 0.66, 8.5, 9.6, 10.3], "r²SCAN+rVV10": [0.83, 0.83, 6.6, 8.0, 9.0], "optB88-vdW": [0.59, 0.59, 9.2, 10.2, 10.8], "RPBE": [0.44, 0.44, 10.8, 11.5, 11.9], "log10_prefactor": 15.3}, {"step": "Co* → Co(s)", "note": "r²SCAN+rVV10's energy is left out, since the adatom's borrowed change with spin wouldn't cancel against the solid's own. That functional's simulation still uses it.", "reaction_energy_eV": {"rev-vdW-DF2": -1.12, "optB88-vdW": -1.08, "RPBE": -0.96}}, {"step": "1/2 Co(s) + Si* → 1/2 CoSi2(s)", "times": "2", "reaction_energy_eV": {"rev-vdW-DF2": -0.59, "r²SCAN+rVV10": -0.55, "optB88-vdW": -0.58, "RPBE": -0.57}}]}, {"dose": "SiH3N(CH3)2", "sum": "2 SiH3N(CH3)2(g) + 2 O* → 2 HCN(g) + 2 CO(g) + 8 H2(g) + 2 Si*", "steps": [{"step": "SiH3N(CH3)2(g) → SiH3N(CH3)2*", "times": "2", "rev-vdW-DF2": [-2.05, 0.0, 5.0, 4.9, 4.9], "r²SCAN+rVV10": [-2.34, 0.0, 5.0, 4.9, 4.9], "optB88-vdW": [-1.97, 0.0, 5.0, 4.9, 4.9], "RPBE": [-0.81, 0.0, 5.0, 4.9, 4.9]}, {"step": "SiH3N(CH3)2* → SiH2N(CH3)2* + H*, with no saddle by assumption", "times": "2", "note": "Many starts of SiH3N(CH3)2* fell apart as they relaxed on the learned potential PET-MAD, so the simulation lets it split and rejoin with no saddle, beside any path that has one. DFT didn't test that.", "reaction_energy_eV": {"rev-vdW-DF2": -0.26, "r²SCAN+rVV10": -0.38, "optB88-vdW": -0.12, "RPBE": -0.17}}, {"step": "SiH2N(CH3)2* → SiHN(CH3)2* + H*", "times": "2", "rev-vdW-DF2": [0.32, 0.41, 9.6, 10.3, 10.8], "r²SCAN+rVV10": [0.36, 0.51, 8.4, 9.3, 10.0], "optB88-vdW": [0.31, 0.39, 9.8, 10.4, 10.9], "RPBE": [0.28, 0.33, 10.4, 11.0, 11.4], "bonds_at_the_saddle": "Si–H 2.36 Å", "log10_prefactor": 13.9}, {"step": "SiHN(CH3)2* → SiN(CH3)2* + H*", "times": "2", "rev-vdW-DF2": [0.36, 0.36, 9.7, 10.4, 10.9], "r²SCAN+rVV10": [0.51, 0.51, 8.1, 9.1, 9.8], "optB88-vdW": [0.37, 0.38, 9.6, 10.4, 10.9], "RPBE": [0.31, 0.31, 10.2, 10.9, 11.3], "bonds_at_the_saddle": "Si–H 2.42 Å", "log10_prefactor": 13.6}, {"step": "SiN(CH3)2* → N(CH3)2* + Si*", "times": "2", "note": "Its lowest proposed path had no saddle. Any further barrier is the height of a pose on that path over the lowest one.", "rev-vdW-DF2": [-0.2, 0.32, 11.2, 11.8, 12.2], "r²SCAN+rVV10": [-0.23, 0.29, 11.5, 12.0, 12.4], "optB88-vdW": [-0.2, 0.29, 11.5, 12.0, 12.4], "RPBE": [-0.22, 0.28, 11.6, 12.1, 12.5], "log10_prefactor": 14.6}, {"step": "N(CH3)2* → CH3NCH2* + H*", "times": "2", "rev-vdW-DF2": [0.25, 0.79, 5.8, 7.0, 7.9], "r²SCAN+rVV10": [0.19, 0.74, 6.2, 7.4, 8.2], "optB88-vdW": [0.32, 0.9, 4.6, 6.1, 7.1], "RPBE": [0.37, 0.93, 4.3, 5.8, 6.9], "bonds_at_the_saddle": "C–H 1.67 Å", "log10_prefactor": 13.9}, {"step": "CH3NCH2* → CH3NCH* + H*", "times": "2", "rev-vdW-DF2": [0.34, 0.63, 8.3, 9.3, 10.0], "r²SCAN+rVV10": [0.37, 0.63, 8.3, 9.3, 10.0], "optB88-vdW": [0.32, 0.65, 8.1, 9.1, 9.8], "RPBE": [0.17, 0.56, 9.1, 9.9, 10.5], "bonds_at_the_saddle": "C–H 1.64 Å", "log10_prefactor": 14.8}, {"step": "CH3NCH* → CH3NC* + H*", "times": "2", "rev-vdW-DF2": [0.31, 5.6, 7.2, 8.4], "r²SCAN+rVV10": [0.3, 0.99, 5.3, 7.0, 8.2], "optB88-vdW": [0.32, 1.03, 4.9, 6.7, 7.9], "RPBE": [0.1, 0.9, 6.4, 7.9, 8.9], "bonds_at_the_saddle": "C–H 1.50 Å", "log10_prefactor": 15.8}, {"step": "CH3NC* → CH2NC* + H*", "times": "2", "rev-vdW-DF2": [0.58, 1.05, 1.3, 3.0, 4.2], "r²SCAN+rVV10": [0.55, 1.08, 1.0, 2.8, 4.0], "optB88-vdW": [0.61, 1.14, 0.4, 2.3, 3.6], "RPBE": [0.96, -2.8, -0.4, 1.3], "bonds_at_the_saddle": "C–H 1.65 Å", "log10_prefactor": 12.3}, {"step": "CH2NC* → CHNC* + H*", "times": "2", "rev-vdW-DF2": [0.31, 0.45, 9.1, 9.8, 10.2], "r²SCAN+rVV10": [0.32, 0.43, 9.3, 9.9, 10.3], "optB88-vdW": [0.36, 0.52, 8.4, 9.1, 9.7], "RPBE": [0.42, 0.59, 7.7, 8.5, 9.2], "bonds_at_the_saddle": "C–H 1.71 Å", "log10_prefactor": 13.7}, {"step": "CHNC* → CN* + CH*", "times": "2", "rev-vdW-DF2": [-0.1, 0.98, 3.5, 5.2, 6.5], "r²SCAN+rVV10": [-0.34, 1.0, 3.3, 5.1, 6.4], "optB88-vdW": [-0.12, 0.9, 4.3, 5.9, 7.1], "RPBE": [-0.08, 0.92, 4.1, 5.8, 7.0], "bonds_at_the_saddle": "N–C 2.19 Å", "log10_prefactor": 13.9}, {"step": "CH* + O* → HCO*", "times": "2", "values": "as above"}, {"step": "HCO* → CO* + H*", "times": "2", "values": "as above"}, {"step": "CN* + H* → HCN*", "times": "2", "rev-vdW-DF2": [-0.12, 0.51, 7.9, 8.8, 9.5], "r²SCAN+rVV10": [-0.09, 0.52, 7.8, 8.8, 9.5], "optB88-vdW": [-0.11, 0.56, 7.3, 8.4, 9.1], "RPBE": [-0.09, 0.56, 7.3, 8.4, 9.1], "bonds_at_the_saddle": "C–H 1.51 Å", "log10_prefactor": 13.3}, {"step": "HCN* → HCN(g)", "times": "2", "rev-vdW-DF2": [1.27, 1.27, 3.6, 5.8, 7.4], "r²SCAN+rVV10": [1.48, 1.48, 1.3, 4.0, 5.8], "optB88-vdW": [1.21, 1.21, 4.3, 6.4, 7.8], "RPBE": [0.67, 0.67, 10.0, 11.1, 11.9], "log10_prefactor": 17.0}, {"step": "CO* → CO(g)", "times": "2", "values": "as above"}, {"step": "2 H* → H2*", "times": "8", "values": "as above"}, {"step": "H2* → H2(g)", "times": "8", "values": "as above"}]}]}, "competing_reactions": {"fastest_steps_of_each_reactant_and_ligand": {"Co(acac)2*": [{"step": "Co(acac)2* → Co(acac)* + acac*", "values": "as above"}, {"step": "Co(acac)2* → Co(CH3C(O)CHC(CH2)O)(acac)* + H*", "rev-vdW-DF2": [0.15, 0.61, 6.0, 6.9, 7.6], "r²SCAN+rVV10": [0.07, 0.55, 6.7, 7.5, 8.1], "optB88-vdW": [0.21, 0.72, 4.9, 6.0, 6.8], "RPBE": [0.38, 0.86, 3.3, 4.7, 5.7], "bonds_at_the_saddle": "C–H 1.59 Å", "log10_prefactor": 12.3}, {"step": "Co(acac)2* + H* → Co(acac)* + Hacac*", "note": "Its top is the highest of several saddles.", "rev-vdW-DF2": [-0.37, 1.42, 0.0, 2.5, 4.3], "r²SCAN+rVV10": [-0.14, 1.66, -2.5, 0.4, 2.5], "optB88-vdW": [-0.13, 1.52, -1.0, 1.7, 3.6], "RPBE": [-0.26, 1.23, 2.0, 4.2, 5.7], "bonds_at_the_saddle": "Co–O 3.34 Å, O–H 1.36 Å", "log10_prefactor": 15.0}, {"step": "Co(acac)2* → Co(acac)2(g)", "rev-vdW-DF2": [2.9, 2.9, -10.8, -5.5, -1.8], "r²SCAN+rVV10": [2.81, 2.81, -9.8, -4.7, -1.1], "optB88-vdW": [3.03, 3.03, -12.1, -6.6, -2.8], "RPBE": [0.23, 0.23, 13.0, 13.1, 13.1], "log10_prefactor": 20.0}], "SiH3N(CH3)2*": [{"step": "SiH3N(CH3)2* → SiH2N(CH3)2* + H*", "rev-vdW-DF2": [-0.26, 0.07, 12.8, 12.9, 12.9], "r²SCAN+rVV10": [-0.38, 0.09, 12.6, 12.7, 12.8], "optB88-vdW": [-0.12, 0.09, 12.6, 12.7, 12.8], "RPBE": [-0.17, 0.08, 12.7, 12.8, 12.9], "bonds_at_the_saddle": "Si–H 2.26 Å", "log10_prefactor": 13.5}, {"step": "SiH3N(CH3)2* → N(CH3)2* + SiH3*", "rev-vdW-DF2": [-0.02, 2.3, 4.2, 5.5], "r²SCAN+rVV10": [-0.06, 1.12, 1.3, 3.3, 4.7], "optB88-vdW": [0.06, 1.03, 2.2, 4.1, 5.4], "RPBE": [-0.05, 1.05, 2.0, 3.9, 5.2], "bonds_at_the_saddle": "N–Si 2.64 Å", "log10_prefactor": 13.1}, {"step": "SiH3N(CH3)2* → SiH3N(CH3)2(g)", "rev-vdW-DF2": [2.05, 2.05, -2.8, 0.9, 3.4], "r²SCAN+rVV10": [2.34, 2.34, -5.9, -1.7, 1.3], "optB88-vdW": [1.97, 1.97, -1.9, 1.6, 4.0], "RPBE": [0.81, 0.81, 10.5, 11.8, 12.7], "log10_prefactor": 18.9}], "acac*": [{"step": "acac* → CH3C(O)CHC(CH2)O* + H*", "values": "as above"}, {"step": "acac* → CH3CCHC(CH3)O* + O*", "rev-vdW-DF2": [-0.05, 0.83, 3.6, 5.1, 6.2], "r²SCAN+rVV10": [-0.11, 0.86, 3.3, 4.8, 5.9], "optB88-vdW": [-0.04, 0.85, 3.4, 4.9, 6.0], "RPBE": [0.26, 1.07, 1.1, 3.0, 4.4], "bonds_at_the_saddle": "C–O 2.10 Å", "log10_prefactor": 12.4}]}, "the_precursor_alone": {"about": "One dose and purge of the precursor on the clean face at 400 °C, in rev-vdW-DF2's simulation.", "gases_given_off_less_taken_up_per_nm2": {"H2(g)": 8.0, "CO(g)": 2.0, "Co(acac)2(g)": -1.4, "CH2CCHCCH(g)": 0.59, "C2H2(g)": 0.41, "CO2(g)": 0.2, "H2O(g)": 0.041}, "left_on_each_nm2": {"C2*": 3.9, "O*": 3.1}, "doubt": "For its gases to leave at 400 °C, the model's crowding has to weaken their binding: CH2CCHCCH's by at least 1.1 eV. On a real face they may stay, or react in another way.", "one_of_its_routes": "CoSi(s) + Co(acac)2(g) → Co2Si(s) + 2 CH2CCHCCH(g) + 3 H2(g) + 4 O*", "steps": [{"step": "Co(acac)2(g) → Co(acac)2*", "values": "as above"}, {"step": "Co(acac)2* → Co(acac)* + acac*", "values": "as above"}, {"step": "Co(acac)* → Co(CH3C(O)CHC(CH2)O)* + H*", "values": "as above"}, {"step": "Co(CH3C(O)CHC(CH2)O)* → Co* + CH3C(O)CHC(CH2)O*", "values": "as above"}, {"step": "acac* → CH3C(O)CHC(CH2)O* + H*", "values": "as above"}, {"step": "CH3C(O)CHC(CH2)O* → CH3CCHC(CH2)O* + O*", "times": "2", "values": "as above"}, {"step": "CH3CCHC(CH2)O* → CH3CCHCCH2* + O*", "times": "2", "values": "as above"}, {"step": "CH3CCHCCH2* → CH3CCHCCH* + H*", "times": "2", "values": "as above"}, {"step": "CH3CCHCCH* → CH2CCHCCH* + H*", "times": "2", "values": "as above"}, {"step": "CH2CCHCCH* → CH2CCHCCH(g)", "times": "2", "rev-vdW-DF2": [4.0, 4.0, -21.5, -14.2, -9.1], "r²SCAN+rVV10": [4.45, 4.45, -26.3, -18.1, -12.4], "optB88-vdW": [3.79, 3.79, -19.3, -12.4, -7.5], "RPBE": [2.58, 2.58, -6.4, -1.7, 1.5], "log10_prefactor": 21.0}, {"step": "2 H* → H2*", "times": "3", "values": "as above"}, {"step": "H2* → H2(g)", "times": "3", "values": "as above"}, {"step": "Co* → Co(s)", "values": "as above"}, {"step": "2 CoSi(s) → Co2Si(s) + Si*", "reaction_energy_eV": {"rev-vdW-DF2": 0.94, "r²SCAN+rVV10": 0.9, "optB88-vdW": 0.84, "RPBE": 0.96}}, {"step": "Co(s) + Si* → CoSi(s)", "reaction_energy_eV": {"rev-vdW-DF2": -1.09, "r²SCAN+rVV10": -0.94, "optB88-vdW": -1.0, "RPBE": -1.05}}]}, "by_thermodynamics": {"about": "Each reactant's most favourable overall reaction by itself or with the film, whatever its rate, among the calculated solids and this network's gases, by rev-vdW-DF2's free energy at 300 °C.", "Co(acac)2": {"reaction": "5 CoSi(s) + Co(acac)2(g) → 3 Co2Si(s) + 2 SiO2(s) + 13/2 C(s) + 7/2 CH4(g)", "electronic energy, and free energy at 200, 300 and 400 °C with each gas at 1 bar, in eV": {"rev-vdW-DF2": [-10.74, -11.93, -12.14, -12.33], "r²SCAN+rVV10": [-11.28, -12.47, -12.67, -12.86], "optB88-vdW": [-11.49, -12.68, -12.88, -13.07], "RPBE": [-9.0, -10.19, -10.39, -10.59]}, "agreement": "The functionals agree on the sign at 300 °C, where they differ by up to 2.49 eV, or 21% of its mean size."}, "SiH3N(CH3)2": {"reaction": "SiH3N(CH3)2(g) → 1/4 Si3N4(s) + 1/4 SiC(s) + H2(g) + 7/4 CH4(g)", "electronic energy, and free energy at 200, 300 and 400 °C with each gas at 1 bar, in eV": {"rev-vdW-DF2": [-2.97, -3.84, -4.0, -4.16], "r²SCAN+rVV10": [-3.24, -4.11, -4.27, -4.43], "optB88-vdW": [-3.0, -3.87, -4.04, -4.19], "RPBE": [-2.63, -3.5, -3.66, -3.82]}, "agreement": "The functionals agree on the sign at 300 °C, where they differ by up to 0.61 eV, or 15% of its mean size."}}, "decomposition_in_the_gas": {"method": "Single points in Gaussian bases in our DFT code, on PBE0-D3(BJ) structures, for the single steps that a search with the learned potential OrbMol-v2 found likeliest. Saddles have transition-state theory's rates, and bonds that break without one a ceiling, from rejoining at every collision. The rates are for 10 Pa of the vapour in 100 Pa of N2, and are forward ones alone, so less is lost where the products rejoin. Surfaces, chains and routes of several steps aren't counted, and can be far faster. Against 5 measured rates of silanes' and aluminium alkyls' eliminations at high pressure, the rates were off by a mean factor of 18.1 in ωB97M-V, 19.8 in PBE0-D3(BJ) and 86.0 in r²SCAN-D4. As free-energy barriers, in ωB97M-V, 8 differences between them of over 0.2 eV (0.68 on average) were 29% off, and 100% had the right sign. So ωB97M-V missed our pass mark (tenfold, with differences under 50% off and 85% right in sign). No transition metal's rate was checked, nor the slowing at low pressure. These rates aren't in the simulation.", "Co(acac)2": {"fastest_at_400_°C": "Co(acac)2 → Co(acac)(CH3) + CH3C(O)CHCO", "log10 of a ceiling on the calculated channels' forward rate per second at 200, 300 and 400 °C": {"ωB97M-V": [-13.3, -8.4, -4.9], "PBE0-D3(BJ)": [-13.6, -8.6, -5.1], "r²SCAN-D4": [-11.6, -6.2, -3.0], "ωB97M(2)": [-12.9, -8.0, -4.6]}}, "SiH3N(CH3)2": {"fastest_at_400_°C": "SiH3N(CH3)2 → SiHN(CH3)2 + H2", "log10 of the calculated channels' forward rate per second at 200, 300 and 400 °C": {"ωB97M-V": [-14.8, -9.8, -6.3], "PBE0-D3(BJ)": [-13.4, -8.7, -5.3], "r²SCAN-D4": [-12.9, -8.3, -4.9], "ωB97M(2)": [-15.8, -10.6, -7.0], "CCSD(T)": [-15.0, -10.0, -6.5]}}}}, "simulated_growth": {"about": "Simulated every 25 °C. Growth is the metal's atoms a nm² in the last cycle, and counts from 0.15. It's unlimited, as in chemical vapour deposition, if it's over 30 or if a dose of the precursor by itself still deposits over a quarter as much after 200 to 1,900 s of it, on the shared steps, which lack any traps or routes that this cycle's add. That deposit may then still be changing, by tenfold or more. What one reactant deposits otherwise is named at about that share, and etching is a net loss of the metal. Such rates assume an endless supply of gas. Self-limited growth needn't be saturated, since the cycle may clear the residues that stop a reactant by itself. A window is where growth is self-limited, the metal's share of the deposit is within 9 at.% of the film's, the precursor doesn't go on depositing with its residues, and no foreign solid is named. One is named only if it's favoured at the end of every dose (in unlimited growth, of the precursor's), among the elements and the incomplete set of compounds, nearly all binary, that were calculated. The face also has to hold over one atom a nm² of each of its foreign elements, even if only in whole ligands, so a solid may be favoured within a window too. Of several, the one that gains most for each of its atoms is named, though another may be more stable. Wherever growth passed those tests as self-limited, up to five cycles were also run with the precursor's dose 100 times as long, and likewise with that of any co-reactant with Al or Zn. The precursor's part of a deposit is its metal, and that co-reactant's is all the rest. Unless that part was then under 4.5 atoms a nm², or under 7.5 times the usual growth, whole runs followed with the dose 10 and 100 times as long, and one that swings gives its mean. A rise from one length to the next is steep if each usual dose's length adds over 0.15 atoms a nm², and over a quarter of the usual growth. Growth doesn't count as self-limited where that part passes 45 atoms a nm² (80 for the precursor on a metal, with a co-reactant of Si or B, or with one of Al or Zn where the precursor alone deposits under 0.15) with or after a steep rise, even if it then levels off. Where the hundredfold dose gave under 45, but over 13.5 and over 22.5 times the usual growth, a dose 1,000 times as long was run too, which counts only if its own rise is steep. All those runs start from the clean face, which a longer dose can poison sooner, so a rise can be missed. The amounts are given up to 400 °C, and not for the further runs. All four functionals put every checked deposition from a halide, a carbonyl or RuO4 too far uphill, by about half of its enthalpy's mean size, so a lack of growth, or etching, may be false even where they agree.", "doubt": "Any metal from the precursor by itself grows at this compound face's rates, though it would soon cover the face, so such growth may be false. The precursor's carbon has no sink in the model's main runs, so any that stays shuts the face, and limits the growth by assumption. A lack of deposition by the precursor alone, or a window's upper end, is therefore no sign that it's stable. In the other limit, if its carbon can also become graphite with no barrier, which may be too easy, the precursor alone still stops up to 650 °C in rev-vdW-DF2. Other residues, or fragments that don't reach bare C, can still shut the face, so that is no sign of stability either. Each functional takes free Co(acac)2 at its own lowest spin, with 1 unpaired electron in rev-vdW-DF2, but 3 in r²SCAN+rVV10. On the face they all began from rev-vdW-DF2's spin, so one that favours another may bind it too weakly, by up to several tenths of an eV.", "rev-vdW-DF2": {"outcomes": {"50 to 325 °C": "no growth of CoSi, with solid SiO2 favoured", "350 to 375 °C": "no growth of CoSi, with solid C favoured", "400 to 475 °C": "self-limited growth, off the film's composition, with solid C favoured", "500 to 525 °C": "unlimited growth, off the film's composition, with solid C favoured", "550 to 650 °C": "unlimited growth, off the film's composition, with solid C favoured; the precursor by itself deposits more if its residues can form Co3C (which is unstable to its elements at 300 °C, and so stands for an impure film)"}, "°C": [100, 150, 200, 250, 300, 350, 400], "Co in a cycle": [0, 0, 0, 0, 0.0063, 0.049, 0.2], "Si in a cycle": [0.0095, 0, 0, 0, 0.013, 0.099, 0.39], "Co from the precursor alone, with no sink for its carbon": [0, 0, 0, 0, 0, 0.0091, 0], "Co from the precursor alone, if its residues can form solids, and its carbon graphite, with no barrier": [0, 0, 0, 0, 0, 0.023, 0], "still_changing_in_the_last_cycle": "150 °C", "C left in broken ligands by its first dose": [13, 13, 15, 15, 14, 10, 7.8], "at_375_°C_where_the_cycles_give_no_growth": {"left_on_each_nm2": {"Si*": 14, "C2*": 6.1, "CH2CCC*": 0.097}, "most_limiting_step": "C2H2* → C2H2(g), in the dose and purge of SiH3N(CH3)2. Its barrier on the bare face is 2.07 eV. Made ten times faster both ways, it raises the growth a few cycles later from 0.1 to 0.43, the most of 35 tried that pile up no residue. Over the last 20 of 200 more cycles the mean growth is 0.43 with that haste, and 0.1 without."}}, "r²SCAN+rVV10": {"outcomes": {"50 to 75 °C": "no growth of CoSi, with solid Si3N4 favoured", "100 to 300 °C": "no growth of CoSi, with solid SiO2 favoured", "325 to 425 °C": "no growth of CoSi, with solid SiC favoured", "450 to 650 °C": "no growth of CoSi, with solid C favoured"}, "°C": [100, 150, 200, 250, 300, 350, 400], "Co in a cycle": [0, 0, 0, 0, 0, 0, 0], "Si in a cycle": [0, 0.0075, 0, 0, 0, 0, 0], "Co from the precursor alone, with no sink for its carbon": [0, 0, 0, 0, 0, 0, 0], "Co from the precursor alone, if its residues can form solids, and its carbon graphite, with no barrier": [0, 0, 0, 0, 0, 0, 0.012], "C left in broken ligands by its first dose": [11], "at_400_°C_where_the_cycles_give_no_growth": {"left_on_each_nm2": {"Si*": 15, "C2*": 6.7}, "most_limiting_step": "None was found within a few cycles, but making C2H2* → C2H2(g) ten times faster both ways helps later. Over the last 20 of 200 more cycles the mean growth is 0.00044 with that haste, and 6.6e-05 without. No other step was followed so long."}}, "optB88-vdW": {"outcomes": {"50 to 325 °C": "no growth of CoSi, with solid SiO2 favoured", "350 °C": "self-limited growth, off the film's composition, with solid SiO2 favoured", "375 °C": "self-limited growth, off the film's composition, with solid C favoured", "400 °C": "self-limited growth, off the film's composition, with solid SiO2 favoured", "425 to 650 °C": "no growth of CoSi, with solid SiO2 favoured"}, "°C": [100, 150, 200, 250, 300, 350, 400], "Co in a cycle": [0, 0, 0, 0, 0.015, 0.37, 1.5], "Si in a cycle": [0, 0, 0, 0, 0.029, 0.74, 3.0], "Co from the precursor alone, with no sink for its carbon": [0.013, 0, 0, 0, 0, 0, 0], "Co from the precursor alone, if its residues can form solids, and its carbon graphite, with no barrier": [0.013, 0, 0, 0, 0.0054, 0, 0], "still_changing_in_the_last_cycle": "100 and 325 °C", "C left in broken ligands by its first dose": [13, 14, 16, 17, 15, 7.1, 4.3], "at_325_°C_where_the_cycles_give_no_growth": {"left_on_each_nm2": {"Si*": 13, "O*": 11, "CH2CCHCCH*": 0.11}, "most_limiting_step": "The face is still slowly filling with O, of which the doses remove less than they bring."}}, "RPBE": {"outcomes": {"50 to 175 °C": "no growth of CoSi, with solid C favoured", "200 to 625 °C": "no growth of CoSi", "650 °C": "no growth of CoSi, with solid SiO2 favoured"}, "°C": [100, 150, 200, 250, 300, 350, 400], "Co in a cycle": [0, 0, 0, 0, 0, 0, 0], "Si in a cycle": [0, 0, 0, 0, 0, 0, 0], "Co from the precursor alone, with no sink for its carbon": [0, 0, 0, 0, 0, 0, 0], "Co from the precursor alone, if its residues can form solids, and its carbon graphite, with no barrier": [0, 0, 0, 0, 0, 0, 0], "C left in broken ligands by its first dose": [0, 0, 0, 0, 0, 0, 0], "at_400_°C_where_the_cycles_give_no_growth": {"left_on_each_nm2": {"Si*": 13, "O*": 0.32, "C2*": 0.056}}}, "rev-vdW-DF2, if every adsorbate crowds every other": {"50 °C": "no growth of CoSi, with solid SiO2 favoured", "75 to 650 °C": "no growth of CoSi"}}, "one_simulated_cycle": {"about": "Cycle 23 of rev-vdW-DF2's simulation at 400 °C, on each nm². Only the largest amounts are given.", "doses": [{"dose": "Co(acac)2", "gases_given_off_less_taken_up": {"H2(g)": 0.8, "C2H2(g)": 0.48, "CO(g)": 0.39, "Co(acac)2(g)": -0.2, "CH2CCHCCH(g)": 0.0066}, "left_after_its_purge": {"Si*": 14, "C2*": 6.2, "O*": 0.39}, "change_in_solids": {"CoSi2(s)": 0.2}}, {"dose": "SiH3N(CH3)2", "gases_given_off_less_taken_up": {"H2(g)": 1.3, "SiH3N(CH3)2(g)": -0.39, "CO(g)": 0.38, "HCN(g)": 0.37, "C2H2(g)": 0.27, "CH3NCH2(g)": 0.022}, "left_after_its_purge": {"Si*": 14, "C2*": 6.0}, "change_in_solids": {}}]}, "simulated_window_up_to_400_°C": {"rev-vdW-DF2": "none", "r²SCAN+rVV10": "none", "optB88-vdW": "none", "RPBE": "none", "agreement": "No functional has one.", "rev-vdW-DF2, if every adsorbate crowds every other": "none", "self-limited growth, without the window's other conditions": {"rev-vdW-DF2": "400 °C", "r²SCAN+rVV10": "none", "optB88-vdW": "350 to 400 °C", "RPBE": "none"}}}